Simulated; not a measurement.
{"formula": "Cr1.5Nb0.5B3", "space_group": "Cmcm", "property": "random alloy", "of": {"alloy": "(Cr1-xNbx)2B3", "x": 0.25}, "method": {"name": "r²SCAN on a special quasirandom cell of 60 atoms, at 0 K and without the entropy of mixing", "program": "The DFT code, and icet 4.0 for the arrangement", "known_error": "We have no test on such alloys, and in our tests on eight alloys of two metals, the mixing energy missed the measured or fitted one by 17 meV per atom on average, and by 48 in Cu–Au."}, "notes": ["In our tests on metals, r²SCAN made strong magnets' moments 14% too large on average, and gave moments to many that have no magnetic order, which can also shift a mixing energy.", "The distances are means over each shared site's 7 or 12 nearest atoms.", "Nb is spread evenly over 2 kinds of site, though real atoms may prefer one.", "The formation energy is relative to antiferromagnetic bcc Cr, bcc Nb and α-rhombohedral B.", "r²SCAN puts the magnetic metals Cr, Fe and Co too low in energy beside many of their compounds, so one that has been made can seem unstable, most of all where that element is among its competing phases. In our tests, the formation energies of CoSb, Co₂P, Zr₂Co, HfCo₂, FeGe, FeSi and Cr₃Si lay about 0.1 to 0.2 eV per atom above measured ones, but those of Pt's alloys with Cr or Fe (CrPt₃, FePt, FePt₃ and Fe₃Pt) lay about as far below."], "structure": {"cell": {"a": 3.121, "b": 18.477, "c": 2.99}, "sites": [[{"Cr": 0.75, "Nb": 0.25}, "4c", 0, 0.0714, 0.25], [{"Cr": 0.75, "Nb": 0.25}, "4c", 0, 0.7964, 0.25], ["B", "4c", 0, 0.3821, 0.25], ["B", "4c", 0, 0.4764, 0.25], ["B", "4c", 0, 0.6696, 0.25]], "relaxed_in": "r²SCAN", "starting_structure": "one between the relaxed Cr2B3 and Nb2B3, both begun in the structure of Cr2B3, which is a measured one from the Crystallography Open Database"}, "values": {"mixing_energy_meV_per_atom": 52.8, "interaction_parameter_eV_per_shared_site": 0.704, "formation_energy_eV_per_atom": -0.428, "net_spin_moment_μB_per_atom": null, "mean_sizes_of_spin_moments_in_atomic_spheres_μB": {"Cr": 1.43}, "density_g_per_cm3": 6.04, "volume_Å3_per_atom": 8.62, "volume_above_vegards_law_percent": 1.9, "mean_nearest_neighbour_distances_Å": {"Cr–B": 2.3, "Nb–B": 2.35}}, "ground_state": {"method": "r²SCAN", "program": "dft", "energy_above_hull_meV_per_atom": 83}, "notes_on_the_results": {"notes": ["Among measured and predicted phases the hull is of CrB (I4_1/amd), Nb5B12 (R-3m) and CrB2 (P6/mmm), and lies 30 meV per atom below the end members in this structure, from which the mixing energy is taken.", "The mixing energy takes the end members on the cell's own k-points, and would be 52.8 meV per atom with them on their usual meshes. In our tests on small cells of metals, the k-points left errors of up to 4 meV per atom in the mixing energy.", "The cell's spins were started in the antiferromagnetic order that was found for Cr2B3. No other start was tried, so a lower state may exist, and a real alloy's spins may be disordered. The mixing energy is taken from each end member's own lowest state, which for Nb2B3 has no moments.", "Of its spins, 2 of the 17 on Cr ended reversed.", "The cell's net moment of 0.02 μB per atom doesn't count as a value, since it depends on how this one arrangement shares the atoms between the two directions of spin.", "The structure is the supercell's average, in Cr2B3's symmetry, and the atoms lie up to 0.11 Å from its sites. A learned potential took the relaxation's first steps, and DFT finished it."]}, "run_times": {"this_property": ["r²SCAN single point, 9 runs (10 atoms): from 9 s (120 k-points, spin-polarised) to 47 s (640 k-points, spin-polarised, light settings) on 4 vCPUs (AMD EPYC), summing to 2.8 min.", "r²SCAN single point, 11 runs (spin-polarised): from 7 s (10 atoms, 800 k-points, light settings) to 24 s (20 atoms, 640 k-points) on 16 vCPUs (AMD EPYC), summing to 2.4 min.", "r²SCAN relaxation, 6 runs (spin-polarised): from 12 s (10 atoms, 384 k-points, 8 steps) to 47 s (20 atoms, 240 k-points, 9 steps) on 16 vCPUs (AMD EPYC), summing to 2.9 min.", "r²SCAN single point, 3 runs (10 atoms, 640 k-points, spin-polarised, light settings): 52 s to 4.6 min each on 4 vCPUs (AMD EPYC), summing to 9.1 min.", "r²SCAN single point, 5 runs (20 atoms, 320 k-points, spin-polarised, light settings): 61 s to 3.6 min each on 16 vCPUs (AMD EPYC), summing to 13 min.", "r²SCAN single point with band energies (20 atoms, 640 k-points, bands at 404 k-points, spin-polarised): 39 s on 16 vCPUs (AMD EPYC).", "The learned potential PET-MAD, first guess at the structure, which DFT may not use (10 atoms): 11 s on 4 vCPUs (AMD EPYC).", "r²SCAN single point, 5 runs (10 atoms): from 5 s (96 k-points, spin-polarised) to 13 s (440 k-points, spin-polarised, light settings) on 4 vCPUs (AMD EPYC), summing to 48 s.", "r²SCAN single point, 3 runs: from 18 s (10 atoms, 1,440 k-points) to 9.4 min (60 atoms, 240 k-points, spin-polarised) on 16 vCPUs (AMD EPYC), summing to 11 min.", "r²SCAN relaxation, 2 runs (6 steps): 10 s (10 atoms, 384 k-points) and 13 min (60 atoms, 96 k-points, spin-polarised) on 16 vCPUs (AMD EPYC).", "r²SCAN single point with band energies (10 atoms, 440 k-points, bands at 387 k-points): 9 s on 16 vCPUs (AMD EPYC).", "The learned potential PET-OMat, relaxations of the shaken end members, with the choice of their supercell (60 atoms): 29 s on 4 vCPUs (Intel Xeon).", "icet and the learned potential PET-OMat, search for a special quasirandom structure, and its relaxation to start DFT from (60 atoms): 37 s on 4 vCPUs (AMD EPYC).", "Together these used 12 vCPU-hours.", "Its runs, timed or not, include those on its pure end members."]}}